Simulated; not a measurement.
{"formula": "KCdPuTe3", "space_group": "Cmcm", "property": "magnetic ground state among collinear orders", "method": {"name": "r²SCAN+rVV10", "program": "dft", "known_error": "On compounds of Ce, Yb and the actinides in our tests, it told rightly whether a magnet has a net moment or is an antiferromagnet in 29 of 41, and gave moments to 30 of 43 that have no magnetic order."}, "notes": ["The moments are spins alone, and a site's is that within a sphere whose radius is about 0.4 of its atom's shortest bond.", "A label such as Te1 counts that element's sites, in the structure's order.", "The values with spin–orbit coupling rest on a further run, with no atom moved and the spins started along c. All the others leave it out. A small change in an actinide's spin doesn't show that the coupling matters little.", "A partly filled 5f shell has several states in r²SCAN, and a calculation can end in one that is up to 0.1 eV per atom above the lowest, with another gap and another ranking of the magnetic orders.", "The moments on plutonium are the spins alone, without the orbital moment, which opposes the spin and is usually as large or larger. The real moments on plutonium, and their order, may be quite different, or they may vanish. With five 5f electrons plutonium's real moment is about 1 μB at most, and with six it is zero, so a larger spin here doesn't mean a larger real moment."], "caution": "Some of these results are doubtful; see the notes after them.", "structure": {"cell": {"a": 4.529, "b": 15.479, "c": 11.875}, "sites": [["K", "4c", 0, 0.2455, 0.25], ["Cd", "4c", 0, 0.5356, 0.25], ["Pu", "4a", 0, 0, 0], ["Te", "4c", 0, 0.9216, 0.25], ["Te", "8f", 0, 0.3642, 0.5546]], "relaxed_in": "r²SCAN+rVV10", "starting_structure": "a calculated one from the Alexandria database"}, "values": {"magnetic_order": "ferromagnetic", "kind_of_order_is_decided_in_this_method": false, "net_moment_μB_per_formula_unit": 5.0, "magnetisation_T": 0.28, "site_moments_μB": {"Pu": 5.0, "Te1": -0.04, "Te2": -0.06}, "with_spin_orbit": {"sizes_of_spin_moments_μB": {"Pu": 4.82}, "net_spin_moment_μB_per_formula_unit": 4.87}, "without_it_on_the_same_k_points": {"sizes_of_spin_moments_μB": {"Pu": 5.0}, "net_spin_moment_μB_per_formula_unit": 5.0}, "list_of_orders": [{"order": "parallel spins", "energy_meV_per_magnetic_atom": 0}, {"order": "spins opposed in none of the Pu–Pu pairs at 4.53 Å, none at 5.94 Å and all at 8.06 Å", "energy_meV_per_magnetic_atom": 0.1}, {"order": "spins opposed in none of the Pu–Pu pairs at 4.53 Å, half at 5.94 Å and all at 8.06 Å", "energy_meV_per_magnetic_atom": 2.7}, {"order": "spins opposed in none of the Pu–Pu pairs at 4.53 Å, half at 5.94 Å and none at 8.06 Å", "energy_meV_per_magnetic_atom": 2.9}, {"order": "spins opposed in all of the Pu–Pu pairs at 4.53 Å, none at 5.94 Å and half at 8.06 Å", "energy_meV_per_magnetic_atom": 8.8}]}, "ground_state": {"method": "r²SCAN+rVV10", "program": "dft", "energy_above_hull_meV_per_atom": 4}, "notes_on_the_results": {"notes": ["By their coarse meshes of k-points, the list's energies can be several meV off.", "The magnetic order is undecided, since the lowest states are too close to rank with confidence. One of them has opposed spins and no net moment, and the values are for another.", "No state is clearly lower than this one, of those found from ten collinear starts. The list's distances and energies, per Pu, are from rougher runs with fewer k-points, on the structure relaxed from parallel spins. With the full k-points, and relaxed only where that promised a gain, the best other state lies 0.1 meV per Pu lower. That is so slight that parallel spins are shown by convention. The gap depends on the order: in r²SCAN+rVV10 and on the same k-points, another state, with opposed spins and no net moment, has a gap that is 0.10 eV wider. In the rougher runs, an opposed order at +2.7 meV per Pu has a gap in r²SCAN+rVV10 that is 0.27 eV wider than parallel spins'. The list leaves out further states, from +3.8 up.", "In r²SCAN+rVV10, a gap as narrow as this crystal's is often half the real one, or less."]}}